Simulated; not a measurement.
{"formula": "Zr5TaRu6", "space_group": "Immm", "property": "electric field gradients and quadrupole couplings", "method": {"name": "r²SCAN", "program": "dft", "known_error": "In our tests on 74 crystals, 83 quadrupole couplings of various elements lay typically 10% from the measured ones, and within 25% four times in five, though small ones can be far off."}, "notes": ["The gradients are for atoms at rest. Vzz is the tensor's principal value of largest size. A coupling is the size of eQVzz/h, for the isotope's tabulated quadrupole moment Q (Stone, IAEA, INDC(NDS)-0833, 2021). A site's number counts its element's sites in the structure's order.", "Spin–orbit coupling is left out, which can move the gradients at and beside Ta. In our tests it moved some heavy elements' by next to nothing, and Bi's in Bi₂Se₃ by over half."], "caution": "Some of these results are doubtful; see the notes after them.", "values": {"sites": {"Zr1": {"Vzz_1e21_V_per_m2": 0.91, "asymmetry": 0.41, "isotope": "91Zr", "quadrupole_coupling_size_MHz": 3.89, "highest_NQR_line_MHz": 1.13}, "Zr2": {"Vzz_1e21_V_per_m2": null}, "Zr3": {"Vzz_1e21_V_per_m2": null}, "Ta": {"Vzz_1e21_V_per_m2": 2.03, "asymmetry": 0.03, "isotope": "181Ta", "quadrupole_coupling_size_MHz": 155, "highest_NQR_line_MHz": 33.3}, "Ru1": {"Vzz_1e21_V_per_m2": -1.59, "asymmetry": 0.02, "Vzz_axis": "along a", "isotope": "101Ru", "quadrupole_coupling_size_MHz": 17.7, "highest_NQR_line_MHz": 5.3}, "Ru2": {"Vzz_1e21_V_per_m2": -1.26, "asymmetry": 0.24, "Vzz_axis": "at 13° to its shortest bond (to Ta)", "isotope": "101Ru", "quadrupole_coupling_size_MHz": 14.0, "highest_NQR_line_MHz": 4.15}}}, "structure": {"cell": {"a": 4.581, "b": 6.48, "c": 13.746}, "sites": [["Zr", "2a", 0, 0, 0], ["Zr", "4i", 0, 0, 0.3347], ["Zr", "4j", 0.5, 0, 0.167], ["Ta", "2d", 0.5, 0, 0.5], ["Ru", "4h", 0, 0.2437, 0.5], ["Ru", "8l", 0, 0.2534, 0.1638]], "relaxed_in": "r²SCAN", "starting_structure": "a calculated one from the Alexandria database"}, "ground_state": {"method": "r²SCAN", "program": "dft", "energy_above_hull_meV_per_atom": 12, "magnetic_order": "none"}, "notes_on_the_results": {"notes": ["In 10²¹ V/m², Vzz comes out as −0.53 (asymmetry 0.39) at Zr2 and −0.35 (asymmetry 0.11) at Zr3. That isn't given as a value, since it changes much with the k-points.", "By Löwdin's projections, Ru1's d orbitals hold 7.40 electrons, and dxy + dx²−y² − (dxz + dyz)/2 − dz² is +0.03, with z along the axis of Vzz; Ru2's d orbitals hold 7.42 electrons, and dxy + dx²−y² − (dxz + dyz)/2 − dz² is +0.03, with z along the axis of Vzz. These counts move charge from anions to cations, so they compare only between sites with like neighbours, and to about 0.03 electron. A positive imbalance makes Vzz more positive, but uneven p orbitals, which aren't counted, often outweigh it.", "At Zr1 and Ta, a coarser mesh of k-points may change the gradient by up to a quarter, or by 0.04 × 10²¹ V/m² where it is small."]}, "run_times": {"this_property": ["r²SCAN single point with electric field gradients, 2 runs (12 atoms): 11 s (480 k-points) and 15 s (960 k-points) on 16 vCPUs (AMD EPYC).", "r²SCAN single point (12 atoms, 480 k-points): 13 s on 16 vCPUs (AMD EPYC).", "Together these used 10 vCPU-minutes."]}}